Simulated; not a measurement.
{"formula": "CaCu3O4", "space_group": "Cmmm", "property": "lattice thermal conductivity", "of": {"temperature_K": 300}, "method": {"name": "the phonons' Boltzmann equation with three-phonon, four-phonon and isotope scattering but none by spins, and wave-like tunnelling between branches, on forces from r²SCAN", "program": "The DFT code, phono3py 4.13 and FourPhonon 1.3, with our own scripts for the force constants", "known_error": "In our test of r²SCAN near 300 K on 7 crystals with such strongly damped phonons, it was typically a factor of 1.4 from the measured value, and mostly too low. None of those was a metal or a magnet, or held hydrogen."}, "notes": ["The crystal is taken as perfectly ordered, and any mixing of its elements on one kind of site, as in a solid solution, would usually lower the conductivity, and greatly if their masses differ widely.", "The conductivity is a mean over directions, for the perfect lattice as it is at 0 K, whether or not that survives to this temperature.", "The force constants were fitted to the forces in 68 randomly displaced supercells, with Born charges found by perturbation theory with PBEsol+U, on the crystal as relaxed in that, with a U of 7 eV on Cu.", "The forces are those of the antiferromagnetic state that was calculated, at 0 K. Heat that the spins carry is left out, and so is their scattering of phonons. That scattering would lower the lattice's part, above all where the spins are disordered. In our test at 300 K, MnF₂, MnO and MnTe, and NiO and Fe₂O₃ with a U, came out at 0.7 to 1.4 times their measured conductivities, but Cr₂O₃ at 3.4 times.", "The strongest bonds set the cubic forces' share, which says little of a loosely held atom.", "The carriers' medians are weighted by the heat that each mode carries, and that of the free path needn't be the product of the other two. These medians follow whichever modes still carry the heat, so more scattering can raise them.", "The carriers' speed along a direction is only its part that way, and the figures that name no direction are of the mean.", "Branches are counted from the lowest at each wavevector.", "The phonons' mesh has 1,350 wavevectors, and a listed mode's share of the heat is that of all its equivalent wavevectors together. The modes nearest Γ also stand for the longer waves that the mesh misses, so their shares, and those of the lowest frequencies, depend on the mesh.", "Tunnelling between branches is in the conductivity, and is left out of the shares of the heat and of the medians.", "An element's sites are numbered in the order in which the structure lists them.", "The heat capacity and the diffusivity too are the vibrations' alone.", "Wavevectors q are in the reciprocal axes of the conventional cell.", "The remaining notes are on the crystal's structure and ground state.", "r²SCAN can choose the wrong magnetic order, or give one to a crystal that really has none."], "caution": "Some of these results are doubtful; see the notes after them.", "values": {"conductivity_W_per_m_K": 6.1, "conductivity_by_axis_W_per_m_K": {"a": 7.7, "b": 7.0, "c": 3.5}, "isotopically_pure_conductivity_W_per_m_K": 6.1, "conductivity_in_100_nm_grains_W_per_m_K": 4.9, "conductivity_by_axis_within_one_100_nm_grain_W_per_m_K": {"a": 6.3, "b": 5.2, "c": 3.0}, "frequency_below_which_heat_is_carried_in_100_nm_grains_cm-1": {"50%": 116, "90%": 265}, "percent_of_heat_by_the_lowest_three_branches_in_100_nm_grains": 46, "lattice_thermal_diffusivity_mm2_per_s": 2.1, "isochoric_heat_capacity_MJ_per_m3_K": 2.83, "heat_carriers": {"median_free_path_nm": 11, "median_speed_km_per_s": 3.8, "median_lifetime_ps": 2.7, "percent_of_heat_capacity_that_carries_half_the_heat": 1.8}, "heat_carriers_along_the_best_direction": {"median_speed_km_per_s": 3.2, "median_lifetime_ps": 2.2, "percent_of_heat_capacity_that_carries_half_the_heat": 1.3}, "heat_carriers_along_the_worst_direction": {"median_speed_km_per_s": 2.6, "median_lifetime_ps": 2.7, "percent_of_heat_capacity_that_carries_half_the_heat": 1.3}, "frequency_below_which_heat_is_carried_cm-1": {"50%": 87, "90%": 247}, "percent_of_heat_by_frequency_cm-1": {"0 to 50": 21, "50 to 100": 32, "100 to 150": 19, "150 to 200": 10, "200 to 250": 8, "250 to 300": 4, "300 to 350": 1, "over 350": 4}, "percent_of_heat_by_branch": {"1": 13, "2": 22, "3": 20, "4": 10, "5": 9, "6": 3, "7 to 24": 23}, "modes_that_carry_the_most_heat": [{"branch": 2, "at": "q = (1/9, 1/5, 1/15)", "equivalent_wavevectors": 8, "frequency_cm-1": 45, "speed_km_per_s": 4.6, "lifetime_ps": 36, "percent_of_heat": 5.1}, {"branch": 3, "at": "q = (0, 1/5, 1/15)", "equivalent_wavevectors": 4, "frequency_cm-1": 54, "speed_km_per_s": 8.2, "lifetime_ps": 18, "percent_of_heat": 4.6}, {"branch": 2, "at": "q = (1/9, 1/5, 0)", "equivalent_wavevectors": 4, "frequency_cm-1": 44, "speed_km_per_s": 4.8, "lifetime_ps": 50, "percent_of_heat": 4.2}, {"branch": 3, "at": "q = (1/9, 0, 1/15)", "equivalent_wavevectors": 4, "frequency_cm-1": 60, "speed_km_per_s": 8.3, "lifetime_ps": 12, "percent_of_heat": 3.2}, {"branch": 3, "at": "q = (0, 1/5, 0)", "equivalent_wavevectors": 2, "frequency_cm-1": 53, "speed_km_per_s": 8.6, "lifetime_ps": 13, "percent_of_heat": 1.9}, {"branch": 1, "at": "q = (1/9, 1/5, 2/15)", "equivalent_wavevectors": 8, "frequency_cm-1": 48, "speed_km_per_s": 4.3, "lifetime_ps": 14, "percent_of_heat": 1.4}, {"branch": 3, "at": "q = (1/9, 1/5, 1/15)", "equivalent_wavevectors": 8, "frequency_cm-1": 75, "speed_km_per_s": 7.7, "lifetime_ps": 2.7, "percent_of_heat": 1.1}, {"branch": 1, "at": "q = (1/9, 1/5, 1/15)", "equivalent_wavevectors": 8, "frequency_cm-1": 33, "speed_km_per_s": 3.6, "lifetime_ps": 11, "percent_of_heat": 0.9}], "heat_capacity_weighted_anharmonic_linewidth_percent_of_frequency": 4.1, "cubic_forces_at_classical_thermal_displacements_percent_of_harmonic": 20, "four_phonon_percent_of_heat_carrying_phonons_scattering": 13, "tunnelling_percent_of_conductivity": 9}, "structure": {"cell": {"a": 5.421, "b": 10.829, "c": 3.271}, "sites": [["Ca", "2a", 0, 0, 0], ["Cu", "2c", 0.5, 0, 0.5], ["Cu", "4j", 0, 0.2505, 0.5], ["O", "8q", 0.2468, 0.1237, 0.5]], "relaxed_in": "r²SCAN", "starting_structure": "a calculated one from the Alexandria database"}, "ground_state": {"method": "r²SCAN", "program": "dft", "energy_above_hull_meV_per_atom": 67, "magnetic_order": "antiferromagnetic"}, "notes_on_the_results": {"notes": ["The conductivity would be 15% higher without four-phonon scattering, and 1% lower in the relaxation-time approximation.", "Our own correction for the longest sound waves, which phono3py's mesh samples poorly, gives 9% of the conductivity.", "The grains' walls are taken to scatter every phonon. The conductivity in grains includes 0.58 W/(m K) of tunnelling, which was calculated again with the walls' scattering added to the modes' widths. The values by axis within one grain include tunnelling.", "Tunnelling isn't calculated again for the mean values without four-phonon scattering and with one isotope of each element, but is held at 0.58 W/(m K).", "By the fitted force constants, the lowest optical mode at Γ is 99 cm⁻¹, moving the atoms mostly along c, with 100% of its kinetic energy on O; and the lowest mode of the waves that double the cell, at q = (1/2, 1/2, 0), is 20 cm⁻¹, moving the atoms mostly along c, with 53% of its kinetic energy on Cu (53% on Cu2) and 40% on O. Under 40 cm⁻¹ the fit can be off by tens of cm⁻¹, and can hide a weak instability. A mode can be low because its atoms are heavy, so these shares needn't show which atom is held most loosely.", "At 300 K its phonons are strongly damped. Heat then also shifts their frequencies, which is left out, and can change the value by a third or more.", "In its harmonic spectrum, by frozen waves, a mode at Γ or on the zone's boundary is too soft, beside the calculation's noise, to be sure of its frequency or that it's real.", "The remaining notes are on the crystal's structure and ground state.", "The crystal lies 67 meV per atom above another structure of this formula, one from the Materials Project in space group Pm-3n.", "Without a U, the gap in r²SCAN of a compound with moments on an open d shell can be several times too narrow."]}, "run_times": {"this_property": ["Drawing of randomly displaced supercells: 2 s on 4 vCPUs (Intel Xeon).", "r²SCAN single point, 72 runs (spin-polarised): from 8 s (48 atoms, 2×2×2 k-mesh) to 82 s (80 atoms, 18 k-points) on 16 vCPUs (AMD EPYC), summing to 35 min.", "PBEsol+U single point, 5 runs (16 atoms, spin-polarised): from 8 s (36 k-points, light settings) to 27 s (240 k-points) on 4 vCPUs (AMD EPYC), summing to 68 s.", "PBEsol+U search for the lowest filling of the orbitals, 2 runs (16 atoms, 3×3×3 k-mesh, spin-polarised, light settings): 10 to 14 s each on 4 vCPUs (AMD EPYC).", "PBEsol+U relaxation (16 atoms, 72 k-points, spin-polarised, 6 steps): 9 s on 16 vCPUs (AMD EPYC).", "PBEsol+U single point with band energies, 3 runs (16 atoms, 240 k-points, spin-polarised): from 15 s (bands at 79 k-points) to 22 s (bands at 134 k-points) on 16 vCPUs (AMD EPYC), summing to 54 s.", "PBEsol+U DFPT permittivity and Born charges with their ground state (16 atoms, 144 k-points, further k-points of its own for the field's response, spin-polarised): 46 s on 16 vCPUs (AMD EPYC).", "phono3py and FourPhonon, phonon Boltzmann transport with three-phonon scattering and randomly sampled four-phonon processes, after a fit of force constants to given forces (8 atoms, 1,350 three-phonon q-points): 5.7 min on 16 vCPUs (AMD EPYC).", "Together these used 12 vCPU-hours."]}}